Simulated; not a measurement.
{"material": "amorphous In₅₄Sn₃₁Zr₁₅ oxide", "nominal_atomic_percent": {"In": 19.78, "O": 63.37, "Sn": 11.36, "Zr": 5.49}, "how_its_cells_were_made": "The learned potential PET-MAD-S 1.6 cooled 6 melts of about 101 atoms (starting temperature 3600 to 4100 K) at 79 to 250 K/ps, with its pressure corrected to DFT's, to 45% of their starting temperature, and then to 300 K in a few ps. VASP, in r²SCAN+rVV10 without spin, then relaxed each glass's atoms and volume at 0 K. Springs kept the hot anions from pairing. So fast a quench leaves more disorder than a real glass has, and the composition may really crystallise or unmix.", "cell": "Number 2 of 6. One cell's values scatter about the glass's.", "atoms_in_the_cell": {"In": 20, "O": 64, "Sn": 12, "Zr": 5}, "structure": {"method": "A learned potential's quench, last relaxed in r²SCAN+rVV10 by our DFT code.", "cubic_cell_side_angstrom": 10.988, "positions_angstrom": {"In": [[8.7, 2.21, 5.51], [10.72, 8.9, 6.36], [10.72, 6.44, 9.35], [10.91, 0.46, 3.67], [3.67, 5.26, 3.02], [3.09, 10.96, 2.02], [6.11, 0.63, 6.82], [6.96, 5.03, 4.14], [7.7, 8.87, 9.14], [1.66, 8.31, 3.39], [3.4, 2.98, 0.75], [3.25, 1.79, 8.78], [0.31, 1.54, 0.4], [8.66, 5.73, 7.04], [6.24, 0.58, 10.95], [6.23, 2.99, 8.69], [2.72, 5.07, 9.13], [4.33, 8.08, 0.25], [8.2, 3.42, 1.18], [9.16, 0.68, 8.57]], "O": [[7.04, 3.22, 2.91], [3.02, 9.37, 10.02], [6.58, 9.56, 4.26], [4.55, 1.3, 1.36], [6.3, 5.04, 8.66], [8.44, 5.65, 2.71], [9.72, 4.71, 8.5], [2.62, 2.02, 5.76], [3.63, 5.19, 7.25], [10.46, 10.13, 8.03], [9.27, 8.94, 4.84], [4.38, 3.26, 3.85], [1.83, 3.27, 8.25], [6.2, 7.03, 0.54], [4.1, 6.35, 10.12], [0.18, 10.66, 10.52], [10.18, 1.82, 7.02], [2.01, 4.12, 1.97], [6.56, 1.51, 5.02], [5.66, 8.98, 9.69], [9.77, 7.43, 7.69], [1.31, 1.49, 2.39], [10.73, 2.44, 4.53], [8.21, 6.69, 5.17], [7.22, 7.32, 7.69], [5.06, 0.58, 9.11], [7.67, 5.08, 0.11], [0.05, 5.34, 3.14], [4.72, 4.44, 1.36], [1.45, 9.75, 1.9], [4.22, 3.55, 9.81], [3.21, 8.28, 4.73], [3.92, 7.68, 7.61], [8.93, 0.5, 4.32], [8.27, 8.2, 2.55], [5.62, 4.87, 5.77], [5.72, 7.65, 5.67], [7.6, 1.86, 7.63], [0.47, 7.33, 4.98], [0.65, 8.11, 10.28], [2.72, 5.23, 4.92], [3.96, 0.3, 3.96], [1.21, 5.11, 10.5], [10.15, 2.17, 9.77], [10.88, 7.74, 2.25], [4.75, 2.45, 7.23], [9.82, 10.56, 1.98], [4.57, 10.29, 6.55], [7.92, 10.8, 9.97], [5.41, 6.42, 3.27], [4.38, 9.13, 2.07], [8.87, 8.35, 10.82], [6.78, 2.62, 10.73], [8.38, 4.21, 5.62], [2.27, 1.63, 10.69], [6.87, 0.38, 2.02], [10.03, 6.08, 0.4], [7.54, 10.0, 7.21], [1.59, 8.65, 7.26], [1.1, 10.25, 4.87], [1.23, 6.01, 7.85], [10.15, 2.9, 1.57], [2.52, 6.83, 1.99], [2.47, 0.0, 7.97]], "Sn": [[7.5, 8.53, 5.86], [10.63, 9.16, 0.76], [3.85, 3.68, 5.8], [8.11, 10.17, 3.04], [5.02, 8.29, 3.85], [9.69, 6.97, 3.78], [10.9, 3.18, 8.23], [0.48, 3.39, 3.05], [4.23, 9.61, 8.43], [0.84, 5.91, 1.3], [8.17, 6.83, 1.02], [1.2, 9.67, 9.03]], "Zr": [[5.65, 1.75, 3.3], [5.66, 5.16, 10.73], [2.82, 0.11, 5.64], [5.41, 6.31, 7.24], [2.3, 6.84, 6.43]]}}, "density": {"method": "The volume that VASP's r²SCAN+rVV10 gave after the learned potential's quench.", "known_error": "It was 4% from the measured density (root mean square) in 45 oxide glasses and dense films.", "g_per_cm3": 6.51}, "thermal_conductivity": {"method": "Calculated by the harmonic theory of Allen and Feldman, in r²SCAN+rVV10 without spin, by our plane-wave PAW DFT code. That relaxed the cell's atoms again at its volume, to 0.003 eV/Å, and found its force constants by perturbation theory, at 500 eV and Γ. They were interpolated to 4×4×4 wavevectors, with the long-ranged forces of the Born charges. A mode's diffusivity sums its couplings to the others by the heat flux, and we gave that sum's delta function a Gaussian's standard deviation of 1 meV, which is four spacings of the lower half of the modes. The modes have Bose–Einstein statistics, and the structure is frozen at every temperature. Anharmonicity, the long free paths of sound waves, any electrons' heat and a film's interfaces are left out.", "known_error": "It usually reads low, and it failed its check on films. For about 55 bulk oxide glasses at room temperature, it gave a median 0.8 of the measured value, and 0.65 to 1.1 for eight in ten. About a quarter of those were measured as diffusivities, which we multiplied by our own heat capacities. For 19 oxide and nitride films the median was 0.8 too, but that range was 0.5 to 1.6, and it predicted the changes between one laboratory's films no better than assuming none. In–Zn and In–Ga–Zn oxides read 0.45 to 0.75, and no oxide of Hf or Zr could be checked. Other temperatures are nearly unchecked, and the cold values can be much lower still, as Si₃N₄'s was at 100 K.", "at_300_k_w_per_m_k": 0.805, "along_x_y_and_z_at_300_k_w_per_m_k": [0.769, 0.796, 0.849], "by_temperature_w_per_m_k": {"100 K": 0.44, "150 K": 0.583, "200 K": 0.684, "250 K": 0.755, "300 K": 0.805, "400 K": 0.865, "500 K": 0.898, "600 K": 0.918}}, "dielectric_response": {"method": "Perturbation theory in r²SCAN+rVV10 by our DFT code, on a shifted 2×2×2 mesh, with the ions' part from the harmonic modes at Γ. One soft mode can dominate that part in a cell.", "known_error": "These weren't themselves checked against measurements. In 356 oxide cells both constants were a median 2% above those of a method in VASP, whose static constant erred by about 25% against measured oxides. That one was 1.6 to 1.8 times too high for five of nine films with much La or Zr, and only 0.4 to 0.6 of the four highest measured constants, those of Nb₂O₅, SrTa₂O₆, LaLuO₃ and a bismuth borate.", "electronic_dielectric_constant": 4.38, "static_dielectric_constant": 17.8, "mean_born_charges_e": {"In": 3.33, "O": -2.18, "Sn": 4.07, "Zr": 4.89}}, "notes_on_the_results": {"remarks": ["2 of the 6 melts showed Bragg peaks at first, and ended amorphous only when cooled again, faster."]}, "run_times": ["r²SCAN+rVV10 relaxation, perturbation theory with a field and Allen–Feldman sums in our DFT code (101 atoms): 819 s on 16 vCPUs (AMD EPYC)."]}